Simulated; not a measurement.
{"property": "capture of carriers at a defect's level", "host": "wurtzite AlN", "formula": "AlN", "space_group": "P6_3mc", "defect": "Ga on a site of Al next to a vacancy of Al", "symbol": "Ga_Al–v_Al", "level": "(-1/-2)", "series": ["Capture at the levels of Ga_Al–v_Al in wurtzite AlN", "Capture at the (-1/-2) level of Ga_Al in wurtzite AlN, alone and with a neighbouring defect", "Capture at the (-1/-2) level of v_Al in wurtzite AlN, alone and with a neighbouring defect"], "method": "Every value is calculated by DFT, and not measured, in our plane-wave PAW DFT code. Each is under its method's name: the screened hybrid HSE06; DD-r²SCAN, which is r²SCAN with a share of 1/ε∞ = 0.236 of unscreened exact exchange; the middle-range hybrid HISS; or plain r²SCAN, whose gap is too narrow. The cell has 160 sites, on r²SCAN's lattice, with one mean-value k-point and smooth cutoffs centred on 480 eV (HSE06 and HISS) and 510 eV (DD-r²SCAN and r²SCAN). Each charge's start came from a search of many sites, shapes and spins in r²SCAN and HSE06, on an earlier build. HSE06 relaxed those starts. To find two states that a downhill path joins, one charge's structure is then given the other charge and relaxed. Each method relaxed both states at those spins, and followed each along the line through the minima, with closed shells kept unpolarised. Lower electronic states were searched for at both minima's structures, and not at the other points. The points take a looser SCF tolerance than the default, which moved a test's energy by under 0.2 meV. Where the carrier leaves its orbital on the defect, the difference of the two curves is extended as a straight line. Levels have Kumagai and Oba's correction (Phys. Rev. B 89, 195205), and count from that method's own band edges. The ions beyond the cell are added, as a second vibration that a point charge displaces, to the relaxation energies, Huang–Rhys factors, light, barriers and cross-sections. Cross-sections follow Alkauskas, Yan and Van de Walle (Phys. Rev. B 90, 075202), on each method's anharmonic curves. All take HSE06's electron–phonon coupling with the bands within 26 meV of the edge, uncorrected for the cell's charge, and a point charge's Sommerfeld factor at HSE06's harmonic mean mass. That analysis is by our own code. There is no spin–orbit coupling, dispersion term, vibrational entropy or narrowing of the gap by vibrations.", "lab_check": {"result": "This kind missed most of the marks that were set before it was compared with measurements. Only its levels passed. The figures are HSE06's, mostly for Si, Ge and GaN, and no gate oxide or silicon nitride was checked.", "levels": "Passed in HSE06 and DD-r²SCAN, and missed in the other two. 55 of 57 were found, and missed by 0.13 eV on average (10% of the gap), and by up to 0.67. DD-r²SCAN's missed by 0.13, HISS's by 0.18 and r²SCAN's by 0.28. Differences within a host missed by 0.14 eV, which is 90% of their mean size, though those over 0.2 eV had the right sign in 93% of pairs. The only three in oxides (Ga₂O₃ and ZnO) were all about 0.4 eV too shallow (34 to 71% of their depth). HSE06's gaps of GaN and AlN are 8% too narrow, and the other hybrids' 5 to 16% too wide. Oxides' gaps may be further off.", "relaxation_energies": "Missed. 20 were too large by 0.17 eV on average (53% of the measured mean), as an offset and not a factor, and the other hybrids' were larger still. In GaN about 0.07 eV of that comes from how the measured ones are defined. Changes within a host were good to 28%, and those over 0.1 eV had the right sign in 96% of pairs. Ten phonon energies were 37% too low, largely as they leave out the ions beyond the cell.", "light": "Missed. All 16 energies were too low, by 0.45 eV on average (17%; DD-r²SCAN's missed by 12% and HISS's by 11%) and by up to 1.3 in ZnO, though changes over 0.2 eV within a host all had the right sign. Ten widths in GaN were within 11% on average, but their order was unreliable.", "cross_sections": "Missed badly. 30 of 44 got a value. The 16 that release under three times their relaxation energy were off by a median factor of 10, and by up to 10⁵. The other 14 were off by a median factor of about 6,000, and by up to 10¹⁰ or more, nearly all too low, as were all 7 at attractive centres.", "barriers": "Missed. The cross-sections' own had a value for only 11, which missed by 0.02 eV on average, or as much as their size. Of the 16 classical barriers on the curves, 8 were under 0.1 eV, and the rest were 0.12 to 2.3 eV. So a high barrier or a small cross-section here doesn't show that the real capture is slow."}, "known_error": "A random sample, of 69 levels of 25 defects, was repeated in HSE06 in a cell about twice as large, at one k-point. In gaps over 2 eV the levels moved by 0.3% of the gap on average, the relaxation energies by 1.5% of their mean and the barriers by 5% of theirs. In narrower gaps those were 1.3%, 7% and 27%, the last mostly in a few cases. Cross-sections typically moved under twofold, but at worst by over 10⁵ (in Ge). By the later, fuller set of those repeats, about one in nine distances between the minima, and one in seven Huang–Rhys factors, moved by 10% or more. Searching 26 crossings in all coordinates changed their barriers by about 20% of their mean, and lowered 5 by over 0.1 eV. In a small cell, VASP's HSE06 repeated 172 sums of the two relaxation energies to 0.3% of their mean in the wider gaps, and to 0.5% in the narrower. In one more it ended in another electronic state, and was 55% higher. A barrier that rests on an extended curve is rough. Searching 61 defects again, with three times the random moves, found a lower state at 7 of their 183 stable charges (4%).", "definitions": "Q is the mass-weighted distance along the straight line from the higher charge's minimum (x = 0) to the lower's (x = 1). A charge's relaxation energy is its energy at the other's structure above its own minimum. Its phonon energy is from the cell's curvature along Q about that minimum, and its Huang–Rhys factor counts the phonons in its relaxation. A barrier on the curves is the least classical energy at which the two states meet, with the carrier at its band's edge. Tunnelling or a crossing off the line can make a real activation energy far lower, and a repulsive centre's field adds to it. Marcus's is (released − λ)²/4λ, for the mean relaxation energy λ, where the two are within twofold. A capture is inverted if it releases more than the final charge's relaxation energy. Light's energies are vertical ones, between the level and that band's edge. They're given where they lie in the gap and both charges keep the carrier on the defect, and don't show that it glows. A width is at half height, for a Gaussian. It takes one vibration along the line for all those in the cell, and so is narrower than they would give wherever soft and stiff ones both take part. A cross-section is for direct capture by many phonons alone, into one final structure, and is the coefficient over √(3kT/m), with the density-of-states mass. It leaves out capture through excited or hydrogen-like states, other vibrations, Auger capture and light, so a real one can be far larger. The carrier is taken to be in its band, though many oxides trap holes by themselves. A host's atom between the sites, with an empty site beside it, has sometimes just swung aside by about 1 Å, with its bonds whole. A small v is a vacancy.", "notes_with_values_in_HSE06_unless_they_name_another_method": ["Some of these results are doubtful; see the notes after them."], "band_gap_eV": {"HSE06": 5.59, "DD-r²SCAN": 6.65, "HISS": 6.62, "r²SCAN": 4.91}, "level_above_valence_band_eV": {"HSE06": 2.36, "DD-r²SCAN": 2.93, "HISS": 2.87, "r²SCAN": 1.89}, "distance_between_the_minima_u½Å": {"HSE06": 1.22, "DD-r²SCAN": 1.24, "HISS": 1.26, "r²SCAN": 1.04}, "longest_move_of_an_atom_Å": {"HSE06": 0.11, "DD-r²SCAN": 0.12, "HISS": 0.12, "r²SCAN": 0.1}, "part_of_each_relaxation_energy_from_ions_beyond_the_cell_eV": 0.2, "states": [{"charge": -1, "net_spin_μB": 2, "structure_in_HSE06": "One Ga lies on a 4-fold site of Al, with 4 N at 1.91 to 1.95 Å. A 4-fold site of Al is empty, 3.07 Å from the Ga.", "relaxation_energy_eV": {"HSE06": 0.66, "DD-r²SCAN": 0.79, "HISS": 0.87, "r²SCAN": 0.47}, "phonon_energy_meV": {"HSE06": 54, "DD-r²SCAN": 57, "HISS": 59, "r²SCAN": 52}, "Huang_Rhys_factor": {"HSE06": 10.0, "DD-r²SCAN": 12.0, "HISS": 13.0, "r²SCAN": 7.0}}, {"charge": -2, "net_spin_μB": 1, "structure_in_HSE06": "One Ga lies on a 4-fold site of Al, with 4 N at 1.91 to 1.95 Å. A 4-fold site of Al is empty, 3.06 Å from the Ga.", "relaxation_energy_eV": {"HSE06": 0.72, "DD-r²SCAN": 0.84, "HISS": 0.9, "r²SCAN": 0.53}, "phonon_energy_meV": {"HSE06": 58, "DD-r²SCAN": 61, "HISS": 63, "r²SCAN": 57}, "Huang_Rhys_factor": {"HSE06": 11.0, "DD-r²SCAN": 12.0, "HISS": 13.0, "r²SCAN": 7.5}}], "electron_capture": {"reaction": "Ga_Al–v_Al(-1) + e⁻ → Ga_Al–v_Al(-2)", "centre": "repulsive", "energy_released_eV": {"HSE06": 3.23, "DD-r²SCAN": 3.72, "HISS": 3.75, "r²SCAN": 3.01}, "barrier_rests_on_an_extended_curve_in": "HSE06, DD-r²SCAN, HISS and r²SCAN", "barrier_on_the_curves_eV": {"HSE06": "2.0 to over 2.5, by where the extension begins", "DD-r²SCAN": "over 2.5", "r²SCAN": "over 2.5"}, "Marcus's_barrier_eV": {"HSE06": 2.35, "DD-r²SCAN": "over 2.5", "HISS": 2.31, "r²SCAN": "over 2.5"}, "emitted_light_eV": {"HSE06": 2.52, "DD-r²SCAN": 2.88, "HISS": 2.85, "r²SCAN": 2.49}, "its_width_at_0_K_eV": {"DD-r²SCAN": 0.56, "HISS": 0.59, "r²SCAN": 0.43}, "absorbed_light_that_frees_the_carrier_eV": {"HSE06": 3.89, "DD-r²SCAN": 4.51, "HISS": 4.62, "r²SCAN": 3.49}, "doubts_on_the_cross_section": "The coupling was taken at a minimum beyond the stretch over which the curves follow one orbital, so it may be another orbital's.", "direct_multiphonon_cross_section_at_300_K_cm²": {"DD-r²SCAN": "under 1e-24", "HISS": "under 1e-24", "r²SCAN": "under 1e-24"}, "in_HSE06": {"coupling_eV_per_u½Å": 0.008, "coupling_taken_at": "Ga_Al–v_Al(-2)", "Sommerfeld_factor_at_300_K": 0.0077}}, "hole_capture": {"reaction": "Ga_Al–v_Al(-2) + h⁺ → Ga_Al–v_Al(-1)", "centre": "attractive", "energy_released_eV": {"HSE06": 2.36, "DD-r²SCAN": 2.93, "HISS": 2.87, "r²SCAN": 1.89}, "barrier_rests_on_an_extended_curve_in": "HSE06, DD-r²SCAN, HISS and r²SCAN", "Marcus's_barrier_eV": {"HSE06": 1.02, "DD-r²SCAN": 1.36, "HISS": 1.11, "r²SCAN": 0.97}, "emitted_light_eV": {"HSE06": 1.7, "DD-r²SCAN": 2.13, "HISS": 2.0, "r²SCAN": 1.42}, "its_width_at_0_K_eV": {"DD-r²SCAN": 0.52, "HISS": 0.57, "r²SCAN": 0.41}, "absorbed_light_that_frees_the_carrier_eV": {"HSE06": 3.08, "DD-r²SCAN": 3.77, "HISS": 3.77, "r²SCAN": 2.42}, "doubts_on_the_cross_section": "In HSE06 the capture releases over three times its relaxation energy, where one vibration gives far too little, and other routes usually take over. The coupling was taken at a minimum beyond the stretch over which the curves follow one orbital, so it may be another orbital's. An attractive centre often captures much faster through its hydrogen-like states.", "direct_multiphonon_cross_section_at_300_K_cm²": {"HSE06": 9.8e-21, "DD-r²SCAN": 9.5e-24, "HISS": 7.2e-22, "r²SCAN": 1e-20}, "its_range_among_the_hybrids_in_decades": 3.0, "in_HSE06": {"coupling_eV_per_u½Å": 0.017, "coupling_taken_at": "Ga_Al–v_Al(-1)", "Sommerfeld_factor_at_300_K": 32.0, "coefficient_at_300_K_cm³_per_s": 9.1e-14, "cross_section_cm²": {"150 K": 8.8e-21, "450 K": 2.4e-20}, "its_activation_energy_near_300_K_eV": 0.03}}, "agreement_between_methods": {"the_level_lies": {"in the gap's lower half": "HSE06, DD-r²SCAN, HISS and r²SCAN"}, "the_lower_barrier_on_the_curves_is": {"the hole's": "DD-r²SCAN, HISS and r²SCAN"}, "the_electron's_capture_is": {"inverted": "HSE06, DD-r²SCAN, HISS and r²SCAN"}, "the_hole's_capture_is": {"inverted": "HSE06, DD-r²SCAN, HISS and r²SCAN"}, "range_of_λ_among_the_hybrids_as_percent_of_its_mean": 25}, "atoms_in_HSE06": {"orbital_that_takes_the_carrier": "By Löwdin's projections at x = 0.5 and one k-point, which can make like atoms differ, it has 62% on N7 (mostly p), 8% on N6 (mostly p) and 7% on N5 (mostly p), and 2% on the half of the atoms that is furthest from the defect.", "bonds_and_near_distances_that_change_most_Å_from_-1_to_-2": ["N6–N5 3.395 → 3.493", "N2–N6 3.392 → 3.488", "Al1–N7 1.885 → 1.797", "Al3–N7 1.867 → 1.786", "Al2–N7 1.869 → 1.793", "N7–N2 3.527 → 3.483", "Al4–N9 1.952 → 1.994", "Al1–N1 1.862 → 1.900", "Al2–N8 1.870 → 1.906"], "shortest_distances_between_a_vacancy's_neighbours_Å": ["N–N 3.39 → 3.49 (3.07 in the perfect crystal)", "N–N 3.40 → 3.49 (3.07 in the perfect crystal)", "N–N 3.46 → 3.45 (3.11 in the perfect crystal)", "N–N 3.45 → 3.48 (3.11 in the perfect crystal)", "N–N 3.45 → 3.50 (3.07 in the perfect crystal)", "N–N 3.53 → 3.48 (3.11 in the perfect crystal)"], "columns": "atom | place at x = 0, in Å from the defect's middle | move to x = 1, in Å | moments at x = 0 and 1, in μB | Bader charges likewise", "nearest_atoms": ["Ga1 | -0.76 0.45 -1.25 | 0.01 -0.01 0.00 | 0.03 0.03 | 1.69 1.69", "N1 | 0.81 -0.47 -1.85 | 0.00 -0.01 0.00 | 0.01 0.01 | -2.27 -2.26", "N2 | -1.00 0.57 0.65 | -0.01 0.01 -0.01 | 0.70 0.72 | -1.61 -1.59", "N3 | -0.78 2.29 -1.85 | 0.00 0.00 0.00 | 0.01 0.01 | -2.28 -2.29", "N4 | -2.38 -0.47 -1.85 | 0.00 0.00 0.00 | 0.01 0.01 | -2.29 -2.29", "N5 | 2.45 0.53 0.62 | 0.02 0.03 0.00 | 0.06 0.03 | -2.37 -2.40", "N6 | 0.74 -0.46 3.38 | 0.01 0.02 0.11 | 0.08 0.02 | -2.36 -2.41", "N7 | 0.76 -2.49 0.58 | -0.01 0.06 0.03 | 0.70 0.02 | -1.78 -2.40", "Al1 | 0.78 -2.24 -1.29 | -0.01 -0.01 0.11 | 0.03 0.00 | 2.48 2.48", "Al2 | 2.36 -3.13 1.28 | -0.08 0.03 -0.04 | 0.03 0.00 | 2.48 2.48", "Al3 | -0.83 -3.15 1.29 | 0.07 0.01 -0.04 | 0.03 0.00 | 2.48 2.48", "N8 | 3.88 -2.24 0.66 | -0.01 0.00 0.00 | 0.00 0.00 | -2.49 -2.49", "Al4 | 0.76 -0.45 6.15 | 0.00 0.00 -0.06 | 0.00 0.00 | 2.48 2.49", "N9 | 0.76 -0.45 8.10 | 0.00 0.00 -0.02 | 0.00 0.00 | -2.48 -2.48"]}, "curves_in_HSE06": {"columns": "x | Q in u½Å | the cell's energy in eV above its own minimum, of Ga_Al–v_Al(-1) | of Ga_Al–v_Al(-2). Brackets mark a point that the curve leaves out, as one charge's electrons are changing their state there or before it, and a dash one that wasn't obtained.", "points": ["-2.26 | -2.75 | 2.590 | –", "-1.64 | -2.00 | 1.393 | –", "-1.07 | -1.30 | 0.598 | –", "-0.52 | -0.64 | 0.143 | (0.849)", "0.00 | 0.00 | 0.000 | (0.515)", "0.25 | 0.30 | 0.032 | 0.316", "0.50 | 0.61 | 0.127 | 0.146", "0.75 | 0.91 | 0.279 | 0.037", "1.00 | 1.22 | (0.463) | 0.000", "1.49 | 1.81 | (0.734) | 0.148", "1.98 | 2.41 | – | 0.609", "2.47 | 3.00 | – | 1.409", "2.97 | 3.62 | – | 2.611"]}, "host_crystal": {"primitive_cell_Å": ["3.1071 0.0000 0.0000", "-1.5536 2.6908 0.0000", "0.0000 0.0000 4.9789"], "supercell_matrix": [[-4, 0, 0], [1, -2, 2], [2, 5, 0]], "nearest_image_Å": 12.4, "means_over_directions_in_r²SCAN": {"optical_permittivity": 4.24, "static_permittivity": 8.23, "mean_longitudinal_optical_phonon_meV": 113}, "masses_of_one_band_and_valley_in_HSE06": {"electron": {"density_of_states": 0.3, "harmonic_mean": 0.3}, "hole": {"density_of_states": 1.6, "harmonic_mean": 0.64}}}, "notes_on_the_results": {"notes_with_values_in_HSE06_unless_they_name_another_method": ["In HSE06 the range of the electron's barrier includes an extension from a point at which two orbitals seem to mix, which tends to be too high.", "In HSE06 the carrier changes its orbital on the defect between the minima. The curves keep to one orbital, so barriers beyond that change are less sure.", "In r²SCAN the carrier moves to other atoms on the way to the conduction band, and the curves follow it. Its first orbital might give a lower barrier."]}, "run_times": ["HSE06 relaxation and search for lower electronic states in our DFT code, 3 runs (159 atoms): 20 to 26 s each on one H100.", "HSE06 in our DFT code: both charges' relaxations, the points of both curves, and the searches for lower electronic states (159 atoms): 151 s on one H100.", "HSE06 relaxation of the perfect supercell, and band edges in the primitive cell, in our DFT code (160 atoms): 16 s on one H200.", "HSE06 electron–phonon couplings with the band edges in our DFT code (159 atoms): 108 s on one H100.", "DD-r²SCAN in our DFT code: both charges' relaxations, the points of both curves, and the searches for lower electronic states (159 atoms): 178 s on one H100.", "DD-r²SCAN relaxation of the perfect supercell, and band edges in the primitive cell, in our DFT code (160 atoms): 17 s on one H200.", "HISS in our DFT code: both charges' relaxations, the points of both curves, and the searches for lower electronic states (159 atoms): 182 s on one H100.", "HISS relaxation of the perfect supercell, and band edges in the primitive cell, in our DFT code (160 atoms): 34 s on one H200.", "r²SCAN in our DFT code: both charges' relaxations, the points of both curves, and the searches for lower electronic states (159 atoms): 669 s on 32 vCPUs (AMD EPYC 9755).", "r²SCAN relaxation of the perfect supercell, and band edges in the primitive cell, in our DFT code (160 atoms): 12 s on one H200."]}